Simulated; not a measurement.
{"series": "P on Nb's site in different crystals", "what_changes": "the host, in order of its band gap", "about": "These values are gathered from the members' own records, and the series may have further members that aren't given here. A pair of members is compared in the methods that have both. The methods disagree on it if two put it in opposite orders, each by more than any stated margin, and it's otherwise too close to tell if one is within that margin. Signs are counted likewise. A percentage is null where the mean size is within the margin. Agreement between methods doesn't show that they're right.", "quantities": [{"quantity": "the donor level, at which it stops being positive, in eV below the conduction-band bottom", "methods_and_checks": ["Each member is one guest atom in a supercell at one k-point, corrected for the cell's size, and usually by a larger cell in r²SCAN, which in narrow gaps has four. With VASP its structures were searched for in PBEsol and relaxed in r²SCAN, with rVV10 where that is named. The hybrids HSE06 and DD-RSH-CAM, in our DFT code, start mainly from those and from each other's, and r²SCAN's levels are set against HSE06's band edges, so the three aren't independent. Spin–orbit coupling is left out. Where an element has several sites, members may be on different ones. A value that isn't settled is left out, and the members' own records have further doubts. On 104 measured levels r²SCAN was 14% of the gap off on average, which passed our mark. It missed on 3d metals on a site and in Ge. On 105 measured levels HSE06 was 13% of the gap off on average, which passed our mark. It missed on 3d metals on a site, on interstitials and in Ge. On 98 measured levels DD-RSH-CAM was 16% of the gap off on average, which passed our mark. It missed on 3d metals on a site, on interstitials, in Ge, on single acceptors, on interstitial hydrogen and on 3d metals. The tests of the method as it's run here weren't blind: the calculation, and our rules for which values count, were refined after results on those cases had been seen, though nothing was fitted to them. In earlier blind tests against measurement, all three passed our mark on hydrogen and missed it on single donors, and r²SCAN passed it on 3d metals and missed it on single acceptors. A level in the gap is never negative, so the tally of signs says nothing here."], "members": [{"member": "Nb2O5 (C2/c)", "note": "It is (+2/0) in each method.", "r²SCAN": 2.58, "HSE06": 2.47, "DD-RSH-CAM": 2.58}, {"member": "LiNbO3 (R3c)", "note": "It is (+2/0) in each method.", "r²SCAN": 3.28, "HSE06": 3.23, "DD-RSH-CAM": 3.52}], "agreement": {"margin": 0.05, "all methods": {"on_each_member's_sign": {"agree": 2, "disagree": 0}, "on_each_pair's_order": {"agree": 1, "disagree": 0}}, "HSE06 against r²SCAN": {"on_each_member's_sign": {"agree": 2, "disagree": 0}, "on_each_pair's_order": {"agree": 1, "disagree": 0}, "mean_difference": -0.08, "mean_absolute_difference_as_percent_of_the_mean_size": 2.7, "mean_absolute_difference_in_changes_between_members_as_percent_of_their_mean_size": 8.6}, "DD-RSH-CAM against r²SCAN": {"on_each_member's_sign": {"agree": 2, "disagree": 0}, "on_each_pair's_order": {"agree": 1, "disagree": 0}, "mean_difference": 0.12, "mean_absolute_difference_as_percent_of_the_mean_size": 4.1, "mean_absolute_difference_in_changes_between_members_as_percent_of_their_mean_size": 34.3}}}, {"quantity": "the acceptor level, at which it turns negative, in eV above the valence-band top", "methods_and_checks": ["Each member is one guest atom in a supercell at one k-point, corrected for the cell's size, and usually by a larger cell in r²SCAN, which in narrow gaps has four. With VASP its structures were searched for in PBEsol and relaxed in r²SCAN, with rVV10 where that is named. The hybrids HSE06 and DD-RSH-CAM, in our DFT code, start mainly from those and from each other's, and r²SCAN's levels are set against HSE06's band edges, so the three aren't independent. Spin–orbit coupling is left out. Where an element has several sites, members may be on different ones. A value that isn't settled is left out, and the members' own records have further doubts. On 104 measured levels r²SCAN was 14% of the gap off on average, which passed our mark. It missed on 3d metals on a site and in Ge. On 105 measured levels HSE06 was 13% of the gap off on average, which passed our mark. It missed on 3d metals on a site, on interstitials and in Ge. On 98 measured levels DD-RSH-CAM was 16% of the gap off on average, which passed our mark. It missed on 3d metals on a site, on interstitials, in Ge, on single acceptors, on interstitial hydrogen and on 3d metals. The tests of the method as it's run here weren't blind: the calculation, and our rules for which values count, were refined after results on those cases had been seen, though nothing was fitted to them. In earlier blind tests against measurement, all three passed our mark on hydrogen and missed it on single donors, and r²SCAN passed it on 3d metals and missed it on single acceptors. A level in the gap is never negative, so the tally of signs says nothing here."], "members": [{"member": "Nb2O5 (C2/c)", "note": "It is (0/−2) in each method.", "r²SCAN": 3.93, "HSE06": 3.88, "DD-RSH-CAM": 4.46}, {"member": "LiNbO3 (R3c)", "note": "It is (0/−2) in each method.", "r²SCAN": 4.45, "HSE06": 4.47, "DD-RSH-CAM": 5.27}], "agreement": {"margin": 0.05, "all methods": {"on_each_member's_sign": {"agree": 2, "disagree": 0}, "on_each_pair's_order": {"agree": 1, "disagree": 0}}, "HSE06 against r²SCAN": {"on_each_member's_sign": {"agree": 2, "disagree": 0}, "on_each_pair's_order": {"agree": 1, "disagree": 0}, "mean_difference": -0.015, "mean_absolute_difference_as_percent_of_the_mean_size": 0.8, "mean_absolute_difference_in_changes_between_members_as_percent_of_their_mean_size": 13.5}, "DD-RSH-CAM against r²SCAN": {"on_each_member's_sign": {"agree": 2, "disagree": 0}, "on_each_pair's_order": {"agree": 1, "disagree": 0}, "mean_difference": 0.675, "mean_absolute_difference_as_percent_of_the_mean_size": 16.1, "mean_absolute_difference_in_changes_between_members_as_percent_of_their_mean_size": 55.8}}}, {"quantity": "formation energy from the elements at 0 K, with the Fermi level in mid-gap, in eV", "methods_and_checks": ["The guest comes from its element at 0 K, and any atom that it replaces returns to its own, so no compound limits their chemical potentials. The Fermi level is in the middle of HSE06's gap, and each method has its own lowest charge there. The elements have r²SCAN's structures and magnetic orders in each method, but for weak moments and moves worth under 0.05 eV, and any change that r²SCAN found in a larger supercell is added in each. Unless it's noted otherwise, the r²SCAN and rev-vdW-DF2 values are VASP's, shifted by our DFT code's difference from it on single points in r²SCAN. The HSE06 value comes from the same code and supercells as its levels, with no dispersion forces. The rev-vdW-DF2 value comes from single points in VASP on r²SCAN's structures and spins, at each charge within 0.5 eV of the lowest in r²SCAN. HSE06's and rev-vdW-DF2's formation energies haven't been checked against measurements."], "members": [{"member": "Nb2O5 (C2/c)", "note": "HSE06's value rests on elemental Nb, and a hybrid is poorly suited to a metal with partly filled d bands. The shift of VASP's values is 0.77 eV upwards.", "r²SCAN": 4.1, "HSE06": 3.85, "rev-vdW-DF2": 4.13}, {"member": "LiNbO3 (R3c)", "note": "HSE06's value rests on elemental Nb, and a hybrid is poorly suited to a metal with partly filled d bands. The shift of VASP's values is 0.65 eV upwards.", "r²SCAN": 3.71, "HSE06": 3.4, "rev-vdW-DF2": 3.77}], "agreement": {"margin": 0.1, "all methods": {"on_each_member's_sign": {"agree": 2, "disagree": 0}, "on_each_pair's_order": {"agree": 1, "disagree": 0}}, "HSE06 against r²SCAN": {"on_each_member's_sign": {"agree": 2, "disagree": 0}, "on_each_pair's_order": {"agree": 1, "disagree": 0}, "mean_difference": -0.28, "mean_absolute_difference_as_percent_of_the_mean_size": 7.2, "mean_absolute_difference_in_changes_between_members_as_percent_of_their_mean_size": 15.4}, "rev-vdW-DF2 against r²SCAN": {"on_each_member's_sign": {"agree": 2, "disagree": 0}, "on_each_pair's_order": {"agree": 1, "disagree": 0}, "mean_difference": 0.045, "mean_absolute_difference_as_percent_of_the_mean_size": 1.2, "mean_absolute_difference_in_changes_between_members_as_percent_of_their_mean_size": 7.7}}}]}